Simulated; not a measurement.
{"formula": "C5H4NO3PSn", "space_group": "P2_1/c", "property": "Mössbauer parameters", "of": {"nucleus": "119Sn"}, "method": {"name": "r²SCAN+rVV10", "program": "dft", "known_error": "In our tests its isomer shifts missed 27 measured ones by 0.12 mm/s on average, and its splittings were typically a quarter off, and too large for tin(II)."}, "notes": ["The parameters are for atoms at rest. Velocities are for the γ ray of 23.87 keV. The splitting has the sign of eQVzz, for the excited level's tabulated quadrupole moment Q of −132 mb (Stone, IAEA, INDC(NDS)-0833, 2021).", "The isomer shift is against CaSnO₃ or SnO₂, from the density at the nucleus by a straight line that is fitted to the measured shifts of 27 sites. How well it ranks similar crystals hasn't been tested.", "Spin–orbit coupling is left out, which can move the gradients at and beside Sn. In our tests it moved some heavy elements' by next to nothing, and Bi's in Bi₂Se₃ by over half.", "The remaining notes are on the crystal's structure and ground state.", "The gap in r²SCAN+rVV10 is typically 20 to 30% too narrow, by our tests."], "values": {"sites": {"Sn": {"isomer_shift_mm_per_s": 3.05, "quadrupole_splitting_mm_per_s": 1.97, "Vzz_1e21_V_per_m2": -23.8, "asymmetry": 0.08, "Vzz_axis": "at 45° to its shortest bond (to O)"}}}, "structure": {"cell": {"a": 4.932, "b": 10.772, "c": 13.93, "beta": 93.43}, "sites": [["N", "4e", 0.0938, 0.1105, 0.2534], ["H", "4e", 0.0234, 0.7155, 0.7936], ["H", "4e", 0.2453, 0.5593, 0.7961], ["H", "4e", 0.3797, 0.6149, 0.4405], ["H", "4e", 0.4194, 0.069, 0.8319], ["Sn", "4e", 0.2261, 0.6524, 0.1129], ["C", "4e", 0.1144, 0.208, 0.1954], ["C", "4e", 0.2608, 0.0144, 0.2437], ["C", "4e", 0.3014, 0.2154, 0.1248], ["C", "4e", 0.4491, 0.011, 0.1733], ["C", "4e", 0.4699, 0.113, 0.1133], ["P", "4e", 0.3257, 0.1462, 0.5525], ["O", "4e", 0.1621, 0.1695, 0.4573], ["O", "4e", 0.2096, 0.0432, 0.6133], ["O", "4e", 0.3741, 0.6309, 0.9649]], "relaxed_in": "r²SCAN+rVV10", "starting_structure": "a measured one from the Crystallography Open Database"}, "ground_state": {"method": "r²SCAN+rVV10", "program": "dft", "energy_above_hull_meV_per_atom": 174, "magnetic_order": "none"}, "notes_on_the_results": {"notes": ["By Löwdin's projections, Sn's valence shell holds 1.72 s and 1.37 p electrons, of which the p orbital along the axis of Vzz holds 0.67 electrons, and the two across it 0.35 each on average. These counts move charge from anions to cations, so they compare only between sites with like neighbours, and to about 0.03 electron. In our tests such counts followed large changes of a gradient, but not always those of about 10%. In a few test crystals an s electron was worth about +3.6 mm/s of shift, and a p electron −0.4."]}, "run_times": {"this_property": ["r²SCAN+rVV10 single point with electric field gradients (60 atoms, 48 k-points): 28 s on 16 vCPUs (AMD EPYC).", "r²SCAN+rVV10 single point (60 atoms, 48 k-points): 41 s on 16 vCPUs (AMD EPYC).", "Together these used 18 vCPU-minutes."]}}